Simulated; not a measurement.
{"formula": "CuCoCrF6", "space_group": "P-31c", "property": "infrared spectrum", "method": {"name": "r²SCAN+U (U = 2.3 eV on Co and 1 eV on Cr), from the harmonic vibrations at Γ and the Born charges, with those charges from Berry phases, and with the electronic permittivity in HSE06", "program": "dft", "known_error": "In our tests of r²SCAN on 200 measured infrared and Raman lines of 41 crystals, half of the frequencies were within 1.6% and nine in ten within 7%, soft ones worst, but no intensity was compared with a measurement; none of those tests was on a magnet."}, "notes": ["In our tests HSE06's electronic permittivity was 5% below the measured one in MnO, and 7 to 25% below PBEsol+U's in four oxides.", "By symmetry, the optical modes are 3A1g + 8Eg, seen in Raman spectra alone; 5A2u + 9Eu, seen in infrared spectra alone; and 4A1u + 5A2g, seen in neither.", "Only a few kinds of bond are examined in naming a mode's motion, so it may also stretch others.", "The lines are at their harmonic, transverse frequencies. Stability away from Γ wasn't calculated. Intensities are areas, averaged over directions and for a mole of the formula as it's written. A relative one has the largest as 100, and is null where symmetry forbids the line. Brackets give the direction of the field that is absorbed. Only the main shares of the kinetic energy are given.", "The remaining notes are on the crystal's structure and ground state.", "In our tests on five chlorides and bromides, the gap in r²SCAN with a U was up to 1.5 eV too narrow. We have tested no fluoride, whose gap may be several eV too narrow.", "r²SCAN+U can choose the wrong magnetic order, or give one to a crystal that really has none."], "caution": "Some of these results are doubtful; see the notes after them.", "values": {"infrared_active_lines": 14, "strongest_line_cm-1": 493, "its_intensity_km_per_mol": 775, "total_intensity_km_per_mol": 2234, "highest_polar_longitudinal_frequency_cm-1": 584, "lines": [{"frequency_cm-1": 40, "symmetry": "Eg", "relative_intensity": null, "raman_active": true, "kinetic_energy": "F 52%, Co 26%, Cr 22%"}, {"frequency_cm-1": 96, "symmetry": "A2u (∥ c)", "relative_intensity": 9, "raman_active": false, "kinetic_energy": "Cu 48%, F 42%"}, {"frequency_cm-1": 101, "symmetry": "A2g", "relative_intensity": null, "raman_active": false, "kinetic_energy": "Co 53%, F 40%"}, {"frequency_cm-1": 103, "symmetry": "Eu (⊥ c)", "relative_intensity": 0, "raman_active": false, "kinetic_energy": "Cu 91%"}, {"frequency_cm-1": 124, "symmetry": "A1u", "relative_intensity": null, "raman_active": false, "kinetic_energy": "Cu 99%"}, {"frequency_cm-1": 126, "symmetry": "A2g", "relative_intensity": null, "raman_active": false, "kinetic_energy": "F 39%, Cr 35%, Co 26%"}, {"frequency_cm-1": 126, "symmetry": "Eu (⊥ c)", "relative_intensity": 11, "raman_active": false, "kinetic_energy": "Cu 77%"}, {"frequency_cm-1": 136, "symmetry": "A2u (∥ c)", "relative_intensity": 0, "raman_active": false, "kinetic_energy": "Co 57%, Cu 22%"}, {"frequency_cm-1": 144, "symmetry": "Eu (⊥ c)", "relative_intensity": 0, "raman_active": false, "kinetic_energy": "F 89%"}, {"frequency_cm-1": 169, "symmetry": "Eg", "relative_intensity": null, "raman_active": true, "kinetic_energy": "F 98%"}, {"frequency_cm-1": 208, "symmetry": "A2u (∥ c)", "relative_intensity": 0, "raman_active": false, "kinetic_energy": "F 69%, Cr 22%"}, {"frequency_cm-1": 220, "symmetry": "Eu (⊥ c)", "relative_intensity": 8, "raman_active": false, "kinetic_energy": "F 82%, Co 18%"}, {"frequency_cm-1": 222, "symmetry": "A2g", "relative_intensity": null, "raman_active": false, "kinetic_energy": "F 83%, Cr 17%"}, {"frequency_cm-1": 234, "symmetry": "Eg", "relative_intensity": null, "raman_active": true, "kinetic_energy": "F 68%, Co 30%"}, {"frequency_cm-1": 238, "symmetry": "A1u", "relative_intensity": null, "raman_active": false, "kinetic_energy": "F 100%"}, {"frequency_cm-1": 253, "symmetry": "A1g", "relative_intensity": null, "raman_active": true, "kinetic_energy": "F 100%"}, {"frequency_cm-1": 255, "symmetry": "Eg", "relative_intensity": null, "raman_active": true, "kinetic_energy": "F 84%", "motion": "stretches Co–F"}, {"frequency_cm-1": 271, "symmetry": "Eu (⊥ c)", "relative_intensity": 3, "raman_active": false, "kinetic_energy": "F 38%, Co 32%, Cr 28%"}, {"frequency_cm-1": 274, "symmetry": "Eg", "relative_intensity": null, "raman_active": true, "kinetic_energy": "F 76%, Cr 20%"}, {"frequency_cm-1": 286, "symmetry": "Eu (⊥ c)", "relative_intensity": 2, "raman_active": false, "kinetic_energy": "F 99%", "motion": "stretches Co–F"}, {"frequency_cm-1": 328, "symmetry": "A2u (∥ c)", "relative_intensity": 4, "raman_active": false, "kinetic_energy": "F 82%, Co 16%", "motion": "stretches Co–F"}, {"frequency_cm-1": 334, "symmetry": "A2g", "relative_intensity": null, "raman_active": false, "kinetic_energy": "F 82%, Co 18%", "motion": "stretches Co–F"}, {"frequency_cm-1": 367, "symmetry": "Eg", "relative_intensity": null, "raman_active": true, "kinetic_energy": "F 72%, Co 27%", "motion": "stretches Co–F"}, {"frequency_cm-1": 379, "symmetry": "Eu (⊥ c)", "relative_intensity": 95, "raman_active": false, "kinetic_energy": "F 74%, Co 19%", "motion": "stretches Co–F"}, {"frequency_cm-1": 386, "symmetry": "Eg", "relative_intensity": null, "raman_active": true, "kinetic_energy": "F 100%", "motion": "stretches Cr–F"}, {"frequency_cm-1": 397, "symmetry": "A1u", "relative_intensity": null, "raman_active": false, "kinetic_energy": "F 99%", "motion": "stretches Co–F"}, {"frequency_cm-1": 405, "symmetry": "Eu (⊥ c)", "relative_intensity": 0, "raman_active": false, "kinetic_energy": "F 99%", "motion": "stretches Cr–F"}, {"frequency_cm-1": 407, "symmetry": "A1g", "relative_intensity": null, "raman_active": true, "kinetic_energy": "F 100%", "motion": "stretches Co–F"}, {"frequency_cm-1": 442, "symmetry": "A1u", "relative_intensity": null, "raman_active": false, "kinetic_energy": "F 100%", "motion": "stretches Cr–F"}, {"frequency_cm-1": 445, "symmetry": "A1g", "relative_intensity": null, "raman_active": true, "kinetic_energy": "F 100%", "motion": "stretches Cr–F"}, {"frequency_cm-1": 480, "symmetry": "Eg", "relative_intensity": null, "raman_active": true, "kinetic_energy": "F 50%, Cr 49%", "motion": "stretches Cr–F"}, {"frequency_cm-1": 483, "symmetry": "A2u (∥ c)", "relative_intensity": 55, "raman_active": false, "kinetic_energy": "F 55%, Cr 44%", "motion": "stretches Cr–F"}, {"frequency_cm-1": 493, "symmetry": "Eu (⊥ c)", "relative_intensity": 100, "raman_active": false, "kinetic_energy": "F 57%, Cr 42%", "motion": "stretches Cr–F"}, {"frequency_cm-1": 540, "symmetry": "A2g", "relative_intensity": null, "raman_active": false, "kinetic_energy": "F 57%, Cr 40%", "motion": "stretches Cr–F"}]}, "structure": {"cell": {"a": 5.225, "c": 9.051}, "sites": [["Cu", "2b", 0, 0, 0], ["Co", "2c", "1/3", "2/3", 0.25], ["Cr", "2d", "2/3", "1/3", 0.25], ["F", "12i", 0.017, 0.3584, 0.6353]], "relaxed_in": "r²SCAN+U (U = 2.3 eV on Co and 1 eV on Cr)", "starting_structure": "a calculated one from the Alexandria database"}, "ground_state": {"method": "r²SCAN+U", "program": "dft", "energy_above_hull_meV_per_atom": 111, "magnetic_order": "ferromagnetic", "kind_of_order_is_decided_in_this_method": false}, "notes_on_the_results": {"notes": ["The second strongest line, at 379 cm⁻¹, is 95% as strong as the strongest, so a small error could make them change places.", "The Born charges, as means over directions and each element's atoms, are 1.30 for Cu, 2.20 for Co, 3.09 for Cr and −1.10 for F. A line's dipole needn't follow from the mean Born charges, since their principal values run from −1.77 to −0.52 for F.", "The remaining notes are on the crystal's structure and ground state.", "The magnetic order is undecided, since the lowest states are too close to rank with confidence.", "The gap depends on the order: in r²SCAN+U and on the same k-points, another state, with opposed spins and no net moment, has a gap that is 0.09 eV wider."]}, "run_times": {"this_property": ["r²SCAN+U finite-difference Γ-point phonons with their ground state (18 atoms, 144 k-points, spin-polarised): 12 min on 16 vCPUs (Intel Xeon).", "r²SCAN+U single point with Berry-phase polarisation, 10 runs (18 atoms, 196 k-points, spin-polarised): 12 s to 1.8 min each on 16 vCPUs, summing to 11 min.", "HSE06 single point (18 atoms, 48 k-points, spin-polarised): 3.1 min on 16 vCPUs (Intel Xeon).", "HSE06 DFPT permittivity and Born charges with their ground state (18 atoms, 48 k-points, further k-points of its own for the field's response, spin-polarised): 11 min on 32 vCPUs (Intel Xeon).", "Together these used 13 vCPU-hours."]}}